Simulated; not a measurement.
{"title": "The residual resistivity of CoSi2 (fluorite) with C between the sites (begun near sites of Co, with those atoms pushed between the sites instead), 2.9 for each 100 of all its sites", "composition, at.%": {"Co": 32.4, "Si": 64.8, "C": 2.8}, "the perfect crystal": "CoSi2 (fluorite), Fm-3m (225)", "series": ["The residual resistivity of CoSi2 (fluorite) with C between the sites (begun near sites of Co, with those atoms pushed between the sites instead)", "The residual resistivity of CoSi2 (fluorite) with defects, about 3 for each 100 of all the crystal's sites", "The residual resistivity of conductors with C between the sites, about 3 for each 100 of all the crystal's sites"], "method": "The Kubo–Greenwood formula, summed by our own script on the levels and velocities of plane-wave PAW DFT in VASP 6.6.1, in r²SCAN, PBEsol and LDA, all on structures that PBEsol relaxed at 520 eV on 2×2×2 k-points. Each method has one self-consistent run on each cell, on 8 other inequivalent k-points, at 400 eV, with a Gaussian smearing of 0.1 eV and the PBE PAW datasets C, Si and Co. These cells have no spin, since PBEsol, begun with parallel moments, had kept none over 0.15 μB by the end of its relaxation, though its iterations can lose weak ones. A periodic cell conducts perfectly by itself, so each one's conductivity, as a mean over directions, was summed with an added scattering rate η of 0.1 to 0.5 eV (a Lorentzian's half width), and fitted to 1/(ρ + aη) + cη. The result is the cells' mean ρ, and the extrapolation is our own. The atoms are at rest, so it leaves out phonons, as well as grain boundaries, surfaces, spin–orbit coupling and localisation beyond the cell.", "structures found by": "Three supercells of different shapes each had 69 Co and 138 Si sites. In each, 6 C atoms were put at random, but at least 2.45 Å apart, on images of one place. That is the lowest form that we know for a lone one in r²SCAN, in which it has pushed one Co atom out of its site, as the learned potential PET-MAD then relaxed it. Each guest's neighbours began displaced as the lone one's are, some by over 0.6 Å. Each cell was shaken and relaxed on PET-MAD, and PBEsol then relaxed its atoms and its cell. The disorder is frozen in, and wasn't annealed. We didn't calculate whether the crystal would hold so much, or would hold it in this form, so a real film may instead have other defects, clusters or a second phase.", "our tests": "We compared about 680 of our results with about 3 defects for each 100 sites, in PBEsol, with the dilute limit by another method and program, which they needn't match exactly. In hosts with ample carriers, about 530 defects with no spin gave a median of 0.99 times that limit, with four fifths between 0.78 and 1.22 times, and all between 0.3 and 2.5. Another 70 weak scatterers, whose limit is under 5 µΩ·cm, gave 0.8 to 2.3 times, and 34 that were run with spin 0.2 to 1.9. In semimetals and other hosts with few carriers, 46 gave 0.1 to 3.3 times. That leaves out the cases that we call unresolved and ten whose guests lay in another place, and no larger amount was compared. The functionals share these errors, so their spread is no bound on them.", "lab check": "This method narrowly passed its lab check on crystals. r²SCAN (or PBEsol, for three with moments) was off by a factor of 1.32 on average, where our limit for passing is 1.35, against the measured residual resistivities of 21 crystals with 2 to 26% of vacancies or solutes. It gave 0.6 to 1.3 times the measured value, but 3.5 times for one nitride whose perfect crystal is unstable. It put in the right order all ten pairs that differ only in amount, and whose measured values differ by over 20%. None had interstitials or exchanged atoms, and none was of NiAl, TiN, Ru, Mo, Rh or Ir.", "results": {"r²SCAN": {"the residual resistivity, in µΩ·cm": 91.4, "the same from each cell alone, µΩ·cm": [82.9, 98.0, 93.4], "the same from η of 0.2 to 0.6 eV, µΩ·cm": 95.4, "the same for the perfect crystal, which should give zero, µΩ·cm": 0.3, "states at the Fermi level, per eV and atom": 0.23, "the perfect crystal's states there": 0.31}, "PBEsol": {"the residual resistivity, in µΩ·cm": 90.2, "the same from each cell alone, µΩ·cm": [81.5, 96.5, 92.7], "the same from η of 0.2 to 0.6 eV, µΩ·cm": 93.9, "the same for the perfect crystal, which should give zero, µΩ·cm": 0.4, "states at the Fermi level, per eV and atom": 0.25, "the perfect crystal's states there": 0.34}, "LDA": {"the residual resistivity, in µΩ·cm": 90.1, "the same from each cell alone, µΩ·cm": [80.9, 97.0, 92.4], "the same from η of 0.2 to 0.6 eV, µΩ·cm": 93.8, "the same for the perfect crystal, which should give zero, µΩ·cm": 0.4, "states at the Fermi level, per eV and atom": 0.25, "the perfect crystal's states there": 0.34}}, "the methods' range, as % of their mean": 1, "the resistivity over the number of defects for each 100 of all the sites, µΩ·cm": {"r²SCAN": 32, "PBEsol": 31, "LDA": 31}, "each element's rough share of the states at the Fermi level within the atoms' spheres, in r²SCAN, %": {"Co": 77, "Si": 21, "C": 2}, "cells with as many guests that began elsewhere (each has its own random arrangements)": {"begun at the place that a learned potential chose": {"r²SCAN": {"their mean energy over these cells', eV for each guest": 0.19, "the residual resistivity, in µΩ·cm": 62.8}, "PBEsol": {"their mean energy over these cells', eV for each guest": 0.26, "the residual resistivity, in µΩ·cm": 61.0}, "LDA": {"their mean energy over these cells', eV for each guest": 0.23, "the residual resistivity, in µΩ·cm": 60.8}}, "begun at the place that a DFT search chose": {"r²SCAN": {"their mean energy over these cells', eV for each guest": 0.06, "the residual resistivity, in µΩ·cm": 29.2}, "PBEsol": {"their mean energy over these cells', eV for each guest": 0.19, "the residual resistivity, in µΩ·cm": 28.1}, "LDA": {"their mean energy over these cells', eV for each guest": 0.14, "the residual resistivity, in µΩ·cm": 27.6}}}, "the relaxed cells, in PBEsol": {"density, g/cm³": 5.11, "the perfect crystal's density, g/cm³": 5.09, "swelling over the perfect crystal with as many sites, % by volume (unsure by 0.5 points or more)": 0.5, "a guest's mean number of host atoms within 1.25 times its distance from the second nearest": {"Si": 4.5, "Co": 0.1}, "the largest principal strain of any cell against the perfect crystal, at equal volumes, % (unsure by up to 2 points)": 0.8, "rms move of the atoms from their sites, Å": 0.47, "shortest and typical distance from an atom of the first element to the nearest of the second, Å": {"C–C": [3.23, 5.19], "C–Co": [2.14, 3.19], "C–Si": [1.86, 1.95], "Co–Co": [2.52, 3.63], "Co–Si": [2.13, 2.24], "Si–Si": [2.36, 2.58]}}, "the first cell": {"vectors, Å": [[5.346, -8.006, 7.96], [-10.633, -7.926, -2.612], [8.098, -8.015, -10.674]], "atoms, Å": [["C", -1.99, -13.91, -11.25], ["C", -2.23, -15.4, 2.96], ["C", -8.16, -10.89, -1.97], ["C", 0.56, -11.11, 4.86], ["C", 2.55, -12.66, -11.04], ["C", 4.61, -10.58, 5.52], ["Si", 1.32, -14.79, -9.2], ["Si", 4.04, -11.94, -6.68], ["Si", 3.92, -12.02, -9.43], ["Si", 6.68, -9.3, -6.69], ["Si", 6.72, -9.33, -9.34], ["Si", -1.28, -14.6, -9.55], ["Si", 1.45, -17.33, -6.61], ["Si", 4.03, -14.59, -4.0], ["Si", 4.05, -14.63, -6.65], ["Si", 6.7, -11.95, -4.04], ["Si", 6.69, -11.98, -6.66], ["Si", -1.24, -17.25, -6.7], ["Si", -1.15, -17.27, -9.33], ["Si", 1.4, -14.64, -6.68], ["Si", 4.02, -17.22, -3.98], ["Si", 6.71, -14.61, -1.35], ["Si", 6.65, -14.54, -3.95], ["Si", 9.34, -11.93, -1.45], ["Si", 9.43, -12.02, -3.99], ["Si", 1.39, -17.26, -3.99], ["Si", 6.65, -17.29, -1.35], ["Si", 4.0, -6.7, -6.62], ["Si", 9.32, -14.73, -1.43], ["Si", 1.46, -19.87, -1.28], ["Si", 1.38, -19.81, -4.02], ["Si", 4.02, -17.22, -1.28], ["Si", -1.35, -11.89, -9.19], ["Si", 1.4, -9.3, -6.67], ["Si", -1.22, -14.6, -6.68], ["Si", 1.41, -11.96, -4.01], ["Si", 1.39, -11.97, -6.69], ["Si", 4.05, -9.31, -4.02], ["Si", 4.05, -9.28, -6.7], ["Si", -3.91, -14.6, -6.65], ["Si", -3.96, -14.63, -9.19], ["Si", -1.22, -11.96, -6.66], ["Si", 1.39, -14.6, -4.0], ["Si", 4.05, -11.94, -1.37], ["Si", 4.05, -11.95, -4.03], ["Si", 6.72, -9.32, -1.41], ["Si", 6.74, -9.27, -4.07], ["Si", -1.24, -14.6, -4.02], ["Si", 1.39, -17.24, -1.3], ["Si", 4.08, -14.61, 1.33], ["Si", 4.07, -14.62, -1.35], ["Si", 6.79, -12.03, 1.21], ["Si", 6.74, -11.96, -1.38], ["Si", -1.25, -17.23, -1.37], ["Si", -1.25, -17.24, -4.0], ["Si", 1.37, -14.61, -1.33], ["Si", 6.73, -14.61, 1.33], ["Si", -6.51, -11.97, -6.65], ["Si", 9.32, -11.92, 1.35], ["Si", -3.91, -9.25, -6.59], ["Si", -3.94, -11.9, -6.59], ["Si", -1.22, -9.31, -3.97], ["Si", -1.23, -9.27, -6.62], ["Si", 1.4, -6.64, -3.96], ["Si", -1.21, -11.96, -4.0], ["Si", 1.41, -9.31, -1.32], ["Si", 1.4, -9.31, -3.99], ["Si", 4.07, -6.67, -1.33], ["Si", 4.03, -6.63, -3.97], ["Si", -3.82, -12.0, -4.02], ["Si", -1.24, -14.59, -1.32], ["Si", 1.44, -11.95, 1.28], ["Si", 1.4, -11.95, -1.34], ["Si", 4.02, -9.26, 1.23], ["Si", 4.06, -9.3, -1.36], ["Si", -3.93, -14.62, -1.31], ["Si", -3.92, -14.58, -3.97], ["Si", -1.24, -11.98, -1.29], ["Si", 1.48, -14.63, 1.31], ["Si", 4.11, -11.93, 4.13], ["Si", 4.04, -12.03, 1.22], ["Si", 6.78, -9.27, 4.0], ["Si", 6.78, -9.27, 1.22], ["Si", -1.28, -14.62, 1.45], ["Si", 1.46, -4.06, -4.03], ["Si", -6.78, -8.96, -4.16], ["Si", -1.13, -17.33, 1.23], ["Si", -3.88, -6.69, -3.98], ["Si", -3.85, -9.24, -3.98], ["Si", -1.2, -6.67, -1.26], ["Si", -1.23, -6.63, -3.96], ["Si", 1.67, -3.85, -0.92], ["Si", -3.81, -12.02, -1.21], ["Si", -1.26, -9.33, 1.36], ["Si", -1.21, -9.31, -1.31], ["Si", 1.37, -6.68, 1.37], ["Si", 1.38, -6.61, -1.3], ["Si", -6.67, -11.98, -1.2], ["Si", -6.46, -12.0, -3.97], ["Si", -3.78, -9.35, -1.27], ["Si", -1.22, -11.99, 1.39], ["Si", 1.31, -9.5, 4.02], ["Si", 1.41, -9.32, 1.38], ["Si", 3.96, -6.73, 4.05], ["Si", 4.05, -6.68, 1.39], ["Si", -3.93, -11.96, 1.4], ["Si", -1.04, -14.42, 4.13], ["Si", -4.07, -3.93, -1.47], ["Si", 1.69, -12.17, 3.8], ["Si", 3.75, -9.31, 6.73], ["Si", 3.92, -9.33, 4.11], ["Si", -3.79, -14.69, 3.91], ["Si", -3.99, -14.56, 1.3], ["Si", -1.07, -11.86, 4.07], ["Si", 0.85, -1.75, -1.7], ["Si", -6.41, -6.32, -1.14], ["Si", -6.79, -9.51, -1.5], ["Si", 4.21, -14.74, -9.21], ["Si", -3.8, -6.78, -1.42], ["Si", 6.7, -11.93, -9.32], ["Si", -1.41, -3.97, -1.21], ["Si", -9.32, -9.39, -1.29], ["Si", -3.87, -9.41, 1.45], ["Si", 6.66, -14.54, -6.75], ["Si", -1.26, -6.6, 1.36], ["Si", 9.4, -12.01, -6.61], ["Si", 1.24, -4.08, 1.6], ["Si", 1.45, -17.43, -9.26], ["Si", 4.15, -20.02, -6.59], ["Si", 6.56, -17.31, -3.95], ["Si", -1.47, -9.2, 3.96], ["Si", 9.44, -14.57, -3.92], ["Si", 1.35, -6.6, 3.99], ["Si", 1.48, -20.01, -6.64], ["Si", -6.58, -11.98, 1.41], ["Si", 4.08, -17.35, -6.62], ["Si", 6.55, -19.7, -4.03], ["Si", 4.03, -9.25, -9.29], ["Si", 9.34, -17.32, -3.92], ["Si", 1.72, -22.65, -4.03], ["Si", 12.11, -14.73, -3.99], ["Si", 3.99, -20.18, -3.91], ["Si", -0.85, -14.94, -12.3], ["Si", 1.37, -11.92, -9.4], ["Co", 0.32, -16.07, -10.74], ["Co", -5.21, -7.9, 0.06], ["Co", 5.25, -10.68, -10.64], ["Co", 0.14, -18.67, -7.94], ["Co", 2.79, -16.04, -8.02], ["Co", 5.32, -13.25, -8.09], ["Co", 8.03, -10.64, -7.96], ["Co", 2.81, -18.69, -5.26], ["Co", 5.42, -15.92, -5.34], ["Co", 8.05, -13.36, -5.33], ["Co", 5.2, -18.66, -2.61], ["Co", 7.97, -16.01, -2.76], ["Co", 10.83, -13.39, -2.56], ["Co", 10.76, -13.28, 0.02], ["Co", -2.52, -15.87, -8.09], ["Co", 0.07, -13.31, -8.15], ["Co", 2.7, -10.65, -8.06], ["Co", 5.45, -7.86, -8.06], ["Co", 0.1, -15.95, -5.34], ["Co", 2.71, -13.3, -5.38], ["Co", 5.38, -10.61, -5.36], ["Co", 0.07, -18.63, -2.63], ["Co", 2.69, -15.93, -2.67], ["Co", 5.37, -13.26, -2.67], ["Co", 8.05, -10.63, -2.75], ["Co", 5.41, -15.92, 0.01], ["Co", 8.15, -13.32, -0.06], ["Co", -5.26, -13.23, -7.99], ["Co", -2.63, -10.57, -7.9], ["Co", -2.57, -13.28, -5.36], ["Co", 0.09, -10.63, -5.34], ["Co", 2.7, -7.96, -5.32], ["Co", -2.58, -15.9, -2.67], ["Co", 0.08, -13.28, -2.66], ["Co", 2.72, -10.62, -2.67], ["Co", 5.38, -7.97, -2.69], ["Co", 0.04, -15.92, 0.06], ["Co", 2.75, -13.31, -0.05], ["Co", 5.42, -10.64, -0.02], ["Co", 5.4, -13.21, 2.7], ["Co", 8.02, -10.61, 2.68], ["Co", -5.33, -10.51, -5.2], ["Co", -2.55, -7.95, -5.29], ["Co", -5.27, -13.22, -2.56], ["Co", -2.55, -10.65, -2.65], ["Co", 0.09, -7.96, -2.62], ["Co", 2.7, -5.23, -2.57], ["Co", -2.58, -13.35, 0.09], ["Co", 0.07, -10.62, 0.04], ["Co", 2.71, -7.94, 0.0], ["Co", -7.89, -10.61, -5.3], ["Co", 0.19, -13.31, 2.64], ["Co", 2.87, -10.65, 2.63], ["Co", 5.36, -8.09, 2.77], ["Co", 5.46, -10.64, 2.51], ["Co", -5.07, -10.69, -2.58], ["Co", -5.36, -8.06, -2.57], ["Co", -2.59, -5.36, -2.56], ["Co", -5.27, -10.59, -0.01], ["Co", -2.61, -7.99, 0.08], ["Co", 0.07, -5.2, 0.03], ["Co", -5.25, -13.37, 2.72], ["Co", -2.55, -10.7, 2.79], ["Co", 0.01, -8.01, 2.77], ["Co", 2.7, -5.37, 2.73], ["Co", -2.45, -13.21, 5.35], ["Co", 8.0, -15.95, -5.32], ["Co", 2.49, -8.02, 5.38], ["Co", 0.13, -0.24, -0.22]]}, "run_times": ["relaxations with the learned potential PET-MAD, and not DFT, 5 runs (82 to 213 atoms): 24 to 223 s each on 4 vCPUs (AMD EPYC).", "PBEsol test for moments, in VASP, 4 runs (207 to 213 atoms): 1,986 to 3,041 s each on 32 vCPUs (AMD EPYC, Intel Xeon).", "PBEsol relaxation, in VASP, 11 runs (207 to 213 atoms): 954 to 6,611 s each on 32 vCPUs (AMD EPYC, Intel Xeon).", "r²SCAN single point with optical matrix elements, in VASP, 6 runs (207 to 213 atoms): 1,421 to 4,181 s each on 32 vCPUs (AMD EPYC, Intel Xeon).", "PBEsol single point with optical matrix elements, in VASP, 6 runs (207 to 213 atoms): 939 to 14,230 s each on 32 vCPUs (AMD EPYC, Intel Xeon).", "LDA single point with optical matrix elements, in VASP, 6 runs (207 to 213 atoms): 1,078 to 2,402 s each on 32 vCPUs (AMD EPYC)."]}